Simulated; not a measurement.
{"formula": "Mg3CoO4", "space_group": "Cmmm", "property": "magnetic ordering temperature, exchange couplings and magnons", "method": {"name": "r²SCAN+U (U = 2.3 eV on Co) fit to collinear orders' energies, with a classical Monte Carlo", "program": "The DFT code and UppASD 6.0.2", "known_error": "On oxides and fluorides with a U it was mostly too low, and came within a quarter of the measured ordering temperature for 7 of 9 in our first test but only 1 of 11 in a second, where it gave 0.1 to 2 times the measured one, and it was far too high for a ferromagnetic iodide."}, "notes": ["These values belong to the calculated collinear order, which may well not be the real one, and another order would have others.", "The couplings are from the energies of collinear orders, with the relaxed crystal held. 18 runs were made, in cells of up to 32 atoms. The k-meshes have 30 to 72 points.", "The model leaves out anisotropy, which can hold a collinear order against a small gain.", "The Curie–Weiss temperature is much rougher than an ordering temperature, and can have the wrong sign where couplings compete.", "A coupling's neighbours are the number of such pairs that an atom of its first site has, on average.", "With the same couplings, quantum spins S would have mean-field and Curie–Weiss temperatures (S + 1)/S times as large as these classical ones.", "With a U the couplings and magnons may still be too strong. Classical spins order too low, which can hide that in the temperature.", "The remaining notes are on the crystal's structure and ground state.", "In our tests on oxides, the gap in r²SCAN with a U missed measured ones by 0.5 eV on average, and was about as often too wide as too narrow.", "r²SCAN+U can choose the wrong magnetic order, or give one to a crystal that really has none."], "caution": "Some of these results are doubtful; see the notes after them.", "values": {"neel_temperature_K": null, "mean_field_temperature_K": null, "curie_weiss_temperature_K": 37, "model_keeps_the_order": false, "magnon_bandwidth_meV": null, "mean_spins_with_what_they_induce_μB": {"Co": 3.0}, "chief_couplings": [{"pair": "Co–Co", "distance_Å": 2.98, "neighbours": 2, "spins": "parallel", "J_meV": 6.71}, {"pair": "Co–Co", "distance_Å": 5.17, "neighbours": 4, "spins": "opposed", "J_meV": 0.06}, {"pair": "Co–Co", "distance_Å": 5.97, "neighbours": 2, "spins": "parallel", "J_meV": -0.34}, {"pair": "Co–Co", "distance_Å": 5.97, "neighbours": 8, "spins": "opposed", "J_meV": -0.3}, {"pair": "Co–Co", "distance_Å": 5.97, "neighbours": 2, "spins": "parallel", "J_meV": -0.26}, {"pair": "Co–Co", "distance_Å": 6.66, "neighbours": 4, "spins": "parallel", "J_meV": -0.1}]}, "structure": {"cell": {"a": 5.959, "b": 8.451, "c": 2.984}, "sites": [["Mg", "2a", 0, 0, 0], ["Mg", "4f", 0.25, 0.25, 0.5], ["Co", "2b", 0.5, 0, 0], ["O", "4h", 0.2455, 0, 0.5], ["O", "4i", 0, 0.2468, 0]], "relaxed_in": "r²SCAN+U (U = 2.3 eV on Co)", "starting_structure": "a calculated one from the Open Quantum Materials Database"}, "ground_state": {"method": "r²SCAN+U", "program": "dft", "energy_above_hull_meV_per_atom": 2, "magnetic_order": "antiferromagnetic"}, "notes_on_the_results": {"notes": ["They are fitted to E = −Σ J e·e over pairs of unit vectors, so a positive J favours parallel spins. There are 6 couplings, out to 6.7 Å, which take in those of longer bonds. The fit misses the energies by 0.01 meV per spin, where those energies span 15 meV per spin.", "All of one atom's couplings add up to: Co +14.0 meV. In such a sum each counts as positive where it favours this order. In the model, parallel spins lie 2.2 meV per spin above this order, with the structure held.", "Cooled in UppASD, the model ends in a spiral or canted state, 0.28 meV per spin below this order. That gain is 3.9% of the cooled state's energy. In that state the Co–Co pairs at 5.97 Å that are opposed in this order have a mean cosine of −0.50, and the Co–Co pairs at 5.97 Å that are parallel in this order have a mean cosine of +0.25.", "In a classical Monte Carlo (UppASD) the cooled state orders at 20 K, against 56 K in mean field. Since that state isn't the collinear order that was calculated, neither of its temperatures is given as a value."]}, "run_times": {"this_property": ["r²SCAN+U single point, 16 runs (spin-polarised): from 16 s (16 atoms, 72 k-points) to 49 s (32 atoms, 36 k-points) on 4 vCPUs, summing to 7.6 min.", "r²SCAN+U single point, 2 runs (32 atoms, 32 k-points, spin-polarised): 9 to 15 s each on 16 vCPUs (AMD EPYC).", "UppASD, classical Heisenberg Monte Carlo temperature scan with the model's ground state (2 spins and 22 couplings per cell, supercells of some thousands of spins): 37 s on 16 vCPUs (AMD EPYC).", "Together these used 47 vCPU-minutes."]}}